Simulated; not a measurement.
{"formula": "Rb2NaMoOF5", "space_group": "Fmm2", "property": "magnetic ground state among collinear orders", "method": {"name": "r²SCAN+U (U = 2.7 eV on Mo)", "program": "dft", "known_error": "On oxides and halides with a U in our tests, it told rightly whether a magnet has a net moment or is an antiferromagnet in 158 of 184, missed measured ordered moments by 0.3 μB on average, and gave an order to 10 of 11 that really have none. Its competing phases and elements may have used any of our builds. Put on one zero, their energies agreed within 0.13 meV per atom in nine of ten, but about one magnetic run in fifty ended in another state."}, "notes": ["The moments are spins alone, and a site's is that within a sphere whose radius is about 0.4 of its atom's shortest bond. That holds only a third to three quarters of a 4d or 5d ion's spin.", "A label such as F2 counts that element's sites, in the structure's order.", "The gap in r²SCAN+U may be too narrow, but a U on Mo or W can also open a gap in a crystal that is really a metal.", "With a U, an order of the d orbitals can distort a crystal far more than it really does."], "caution": "Some of these results are doubtful; see the notes after them.", "values": {"magnetic_order": "antiferromagnetic", "kind_of_order_is_decided_in_this_method": false, "net_moment_μB_per_formula_unit": 0.0, "site_moments_μB": {"Mo": [0.93, -0.93], "F2": [0.03, -0.03]}, "list_of_orders": [{"order": "the ground state's order (spins opposed in none of the Mo–Mo pairs at 6.04 Å and all at 6.08 Å)", "energy_meV_per_magnetic_atom": -0.3}, {"order": "spins opposed in all of the Mo–Mo pairs at 6.04 Å and none at 6.08 Å", "energy_meV_per_magnetic_atom": -0.3}, {"order": "spins opposed in half of the Mo–Mo pairs at 6.04 Å and half at 6.08 Å", "energy_meV_per_magnetic_atom": -0.2}, {"order": "spins opposed in all of the Mo–Mo pairs at 6.04 Å and all at 6.08 Å", "energy_meV_per_magnetic_atom": -0.2}, {"order": "parallel spins", "energy_meV_per_magnetic_atom": 0}]}, "structure": {"cell": {"a": 8.512, "b": 8.693, "c": 8.565}, "sites": [["Rb", "8b", 0.25, 0.25, 0], ["Na", "4a", 0, 0, 0.2439], ["Mo", "4a", 0, 0, 0.7618], ["O", "4a", 0, 0, 0.9721], ["F", "4a", 0, 0, 0.5131], ["F", "8c", 0, 0.2375, 0.7522], ["F", "8d", 0.234, 0, 0.7357]], "relaxed_in": "r²SCAN+U (U = 2.7 eV on Mo)", "starting_structure": "a calculated one from the Open Quantum Materials Database"}, "ground_state": {"method": "r²SCAN+U", "program": "dft", "energy_above_hull_meV_per_atom": 48}, "notes_on_the_results": {"notes": ["By their coarse meshes of k-points, the list's energies can be several meV off.", "The lowest orders that were compared lie within 1 meV per magnetic atom of each other, so in this method the crystal would order only below about 10 K, if at all, unless other pairs of spins couple more strongly.", "The crystal's relaxation began in space group I4mm with 10 atoms in the primitive cell, and didn't keep that symmetry.", "The magnetic order is undecided, since the lowest states are too close to rank with confidence. One of them has a net moment of 2.0 μB per formula unit, and the values are for another. Spins are parallel out to 6.04 Å, and opposed in all of the Mo–Mo pairs at 6.08 Å and in all at 6.10 Å. The spins form alternating (010) layers, 4.3 Å apart. In the usual tetragonal axes of the undistorted crystal, they are (110) layers. With its spins parallel, the net moment is 2.00 μB per formula unit, which counts the spin outside the spheres too.", "This is the lowest state found from six collinear starts. The list's distances and energies, per Mo, are from rougher runs with fewer k-points, on the structure relaxed from parallel spins. With the full k-points, and relaxed only where that promised a gain, this state lies 0.3 meV per Mo below parallel spins. Relaxing this order promised next to no gain, so its structure is the one to which the parallel start relaxed. The gap depends on the order: in r²SCAN+U and on the same k-points, another state, with a net moment of 2.0 μB per formula unit, has a gap that is 0.14 eV narrower. The list leaves out the state without moments, which lies at +694.", "The electrons with a U may settle in several states, and this is the lowest that a search found in this cell. The orbitals with a U have less symmetry than the starting structure, and the atoms were free to follow. A run that starts from free atoms' orbitals, with high parallel spins, ends instead in a metal. That lies 33 meV per atom above the lowest state that a search of the orbitals finds, with both on a starting guess that a learned potential had relaxed and DFT hadn't."]}}